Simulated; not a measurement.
{"formula": "BaEr2CoO5", "space_group": "Immm", "property": "Bader charges", "method": {"name": "r²SCAN+U (U = 2.3 eV on Co), with Bader's analysis of the density", "program": "our DFT code", "known_error": "In our tests on ten compounds of lanthanides with 4f in the core, our DFT code's charge on the lanthanide was 0.03 to 0.08 e higher than VASP's, and no other element's differed by more."}, "notes": ["A Bader charge is not an oxidation state: in a salt it's usually smaller, and in an alloy it also counts how the atoms share the space.", "Our own script averages the atoms' charges, and gives any maximum of the density on a bond between two like atoms of a non-metal or metalloid to those atoms.", "The remaining notes are on the crystal's structure and ground state.", "A real form can lie above another if it is made at high pressure or temperature. DFT can also misrank two forms, as r²SCAN puts rutile above anatase, and hcp Co above bcc.", "Er is calculated as trivalent, with its 4f electrons held in the core, so their moment and levels are left out. Its PAW file is pslibrary's, regenerated with an added f projector that was set by agreement with VASP.", "In our tests on oxides, the gap in r²SCAN with a U missed measured ones by 0.5 eV on average, and was about as often too wide as too narrow.", "r²SCAN+U can choose the wrong magnetic order, or give one to a crystal that really has none."], "values": {"mean_charges_e": {"Ba": 1.54, "Er": 2.14, "Co": 1.31, "O": -1.43}, "mean_basin_volumes_Å3": {"Ba": 22.8, "Er": 12.6, "Co": 8.7, "O": 13.0}}, "structure": {"cell": {"a": 3.73, "b": 5.725, "c": 11.378}, "sites": [["Ba", "2a", 0, 0, 0], ["Er", "4j", 0.5, 0, 0.2963], ["Co", "2c", 0.5, 0.5, 0], ["O", "2d", 0.5, 0, 0.5], ["O", "8l", 0, 0.2405, 0.3478]], "relaxed_in": "r²SCAN+U (U = 2.3 eV on Co)", "starting_structure": "a measured one from the Crystallography Open Database"}, "ground_state": {"method": "r²SCAN+U", "program": "our DFT code", "energy_above_hull_meV_per_atom": 17, "magnetic_order_without_4f_moments": "antiferromagnetic"}, "notes_on_the_results": {"notes": ["The remaining notes are on the crystal's structure and ground state.", "The crystal lies 17 meV per atom above another structure of this formula, a measured one (COD 2002618) in space group Pnma."]}, "run_times": {"this_property": ["Our DFT code, r²SCAN+U single point with Bader charges (18 atoms, 200 k-points, spin-polarised): 16 s on 16 vCPUs (AMD EPYC)."]}}